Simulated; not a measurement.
{"formula": "Sr2LaFe2O7", "space_group": "I4/mmm", "property": "electric field gradients and quadrupole couplings", "method": {"name": "r²SCAN+U (U = 2.5 eV on Fe)", "program": "dft", "known_error": "In our tests on 74 crystals, none a known magnet or with a U, 83 quadrupole couplings lay typically 10% from the measured ones, but small ones can be far off, and in four salts with nearly degenerate d orbitals Fe's Mössbauer splittings were mostly 1.6 to 3 times too large."}, "notes": ["The gradients are for atoms at rest. Vzz is the tensor's principal value of largest size. A coupling is the size of eQVzz/h, for the isotope's tabulated quadrupole moment Q (Stone, IAEA, INDC(NDS)-0833, 2021). A site's number counts its element's sites in the structure's order.", "The gradients are those of the magnetic state, whose order, uneven filling of the orbitals or slight distortion can give a site a gradient or an asymmetry that the structure's symmetry forbids. Where it makes a site's atoms differ, the largest is given. An NQR line leaves out the hyperfine field of that order, which would split it.", "The remaining notes are on the crystal's structure and ground state.", "r²SCAN+U can choose the wrong magnetic order, or give one to a crystal that really has none."], "caution": "Some of these results are doubtful; see the notes after them.", "structure": {"cell": {"a": 3.88, "c": 20.297}, "sites": [["Sr", "4e", 0, 0, 0.1838], ["La", "2a", 0, 0, 0], ["Fe", "4e", 0, 0, 0.401], ["O", "2b", 0, 0, 0.5], ["O", "4e", 0, 0, 0.3053], ["O", "8g", 0, 0.5, 0.0915]], "relaxed_in": "r²SCAN+U (U = 2.5 eV on Fe)", "starting_structure": "a calculated one, made by putting other elements into a structure from the Materials Project or the Crystallography Open Database and relaxing it with the learned potential PET-OMat"}, "values": {"sites": {"Sr": {"Vzz_1e21_V_per_m2": -3.7, "asymmetry": 0.0, "isotope": "87Sr", "quadrupole_coupling_size_MHz": 27.3, "highest_NQR_line_MHz": 4.54}, "La": {"Vzz_1e21_V_per_m2": 0.27, "asymmetry": 0.0, "Vzz_axis": "along c", "isotope": "139La", "quadrupole_coupling_size_MHz": 1.37, "highest_NQR_line_MHz": 0.293}, "Fe": {"Vzz_1e21_V_per_m2": -0.9, "asymmetry": 0.0}, "O1": {"Vzz_1e21_V_per_m2": 8.66, "asymmetry": 0.0, "isotope": "17O", "quadrupole_coupling_size_MHz": 5.36, "highest_NQR_line_MHz": 1.61}, "O2": {"Vzz_1e21_V_per_m2": 3.02, "asymmetry": 0.0, "isotope": "17O", "quadrupole_coupling_size_MHz": 1.87, "highest_NQR_line_MHz": 0.561}, "O3": {"Vzz_1e21_V_per_m2": 6.96, "asymmetry": 0.07, "isotope": "17O", "quadrupole_coupling_size_MHz": 4.31, "highest_NQR_line_MHz": 1.29}}}, "ground_state": {"method": "r²SCAN+U", "program": "dft", "energy_above_hull_meV_per_atom": 7, "magnetic_order": "ferromagnetic", "kind_of_order_is_decided_in_this_method": false}, "notes_on_the_results": {"notes": ["At La, a coarser mesh of k-points changes the gradient by 18%.", "At Sr, Fe, O1, O2 and O3, a coarser mesh of k-points may change the gradient by up to a quarter, or by 0.04 × 10²¹ V/m² where it is small.", "The remaining notes are on the crystal's structure and ground state.", "The magnetic order is undecided, since the lowest states are too close to rank with confidence.", "The Fe ions lie on a symmetry axis and, by a rough count from the net moment, may have their d level partly filled, and no run started from a Jahn–Teller distortion that alternates from ion to ion. So r²SCAN+U could have missed a gap that needs such a distortion, or an order of the orbitals or charges.", "The electrons with a U may settle in several states, and this is the lowest that a search found in this cell.", "The crystal comes out as a metal with its U, which suits insulators: a U favours moments, and an order of charges or orbitals that would open a gap can be missed."]}, "run_times": {"this_property": ["r²SCAN+U single point with electric field gradients, 2 runs (12 atoms, spin-polarised): 25 s (675 k-points) and 38 s (1,600 k-points) on 16 vCPUs."]}}